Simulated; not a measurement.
{"formula": "Mg8Cu2Zn", "space_group": "Immm", "property": "optical response and colour of a metal", "method": {"name": "r²SCAN", "program": "dft", "known_error": "In our tests on 21 metals, its reflectance near 633 nm missed the measured one by 4 percentage points in the median, but by 19 to 28 in copper, TiN and AuAl₂, and in an earlier test by 38 in VN."}, "notes": ["The spectrum is that of independent particles, without local fields or spin–orbit coupling. The free electrons' damping isn't calculated, but taken as 0.1 eV. The transitions between bands are smeared by 0.1 eV, and their lifetimes, which would smooth peaks and dips, are left out.", "A reflectance is a flat surface's at normal incidence, and the colour is that of its mirror reflection in daylight. They and ε are means over polarisations. The film is free-standing and has that mean ε, and the sunlight is AM1.5G. The sphere is far smaller than the wavelength, and a value for a range is a mean over photon energy.", "The lowest plasmon is taken as the first energy at which ε₁ rises through zero with an ε₂ under 2, or under 5 if that zero is sharp. The strongest peak of energy loss can lie far higher. Over 8 eV ε₁ often grazes zero, so the plasmon can be many eV wide, and another zero could have counted. Its energy hasn't been tested against measurement."], "values": {"unscreened_plasma_energy_of_free_electrons_eV": 5.74, "least_unscreened_plasma_energy_over_polarisations_eV": 5.21, "polarisation_of_plasmon_and_onset": "along a", "lowest_plasmon_eV": 11.69, "interband_onset_eV": null, "reflectance_percent": {"450 nm": 82, "550 nm": 80, "633 nm": 80, "650 nm": 79}, "permittivity_at_633_nm": {"ε1": -29, "ε2": 26}, "interband_ε2": {"0.5 eV": 156, "0.75 eV": 59, "1 eV": 25, "1.25 eV": 20, "1.5 eV": 45, "2 eV": 24, "3 eV": 6.0, "5 eV": 1.6}, "plasmonic_quality_−ε1/ε2_at_633_nm": 1.1, "colour_CIELAB": {"L*": 92, "a*": 0, "b*": -1, "C*": 1}, "sunlight_absorbed_by_an_opaque_piece_percent": 21, "daylight_through_a_10_nm_film_percent": 16, "width_of_hyperbolic_range_eV": 0.0, "absorption_of_a_small_sphere_in_water_um2_per_um3": {"400 to 700 nm": 8.0, "700 to 1350 nm": 3.2}, "mean_interband_ε2_from_800_to_2500_nm": 49}, "structure": {"cell": {"a": 4.47, "b": 7.016, "c": 13.253}, "sites": [["Mg", "4g", 0, 0.297, 0], ["Mg", "4i", 0, 0, 0.1569], ["Mg", "8l", 0, 0.2211, 0.3414], ["Cu", "4j", 0.5, 0, 0.3151], ["Zn", "2b", 0, 0.5, 0.5]], "relaxed_in": "r²SCAN", "starting_structure": "a calculated one from the Alexandria database"}, "ground_state": {"method": "r²SCAN", "program": "dft", "energy_above_hull_meV_per_atom": 66, "magnetic_order": "none"}, "notes_on_the_results": {"notes": ["The free electrons' plasma energy is 5.74 eV (6.3 along a, 5.7 along b and 5.2 along c). The plasmon is given for light polarised along a, where the crystal conducts best. That polarisation's ε₁ first rises through zero at 1.31 eV, but with an ε₂ of 23 that is too damped to count as a plasmon. The lowest zero that is sharp, or has little loss, is the plasmon at 11.69 eV.", "Up to 8 eV, the mean ε₂ of the transitions between bands has a local peak of 45 at 1.6 eV. For light polarised along a, the ε₂ of the transitions between bands is already over 1 at 0.3 eV, the lowest energy that is looked at, so no onset is given. A clear window, in which it stays under 1 just above the plasmon, is looked for only where the plasmon lies under 5 eV.", "At 633 nm, depending on the polarisation, it reflects 80% along a, 81% along b and 78% along c, a contrast of 3 points.", "Between 0.5 and 5 eV, a small sphere of it in water absorbs with its most prominent peak at 1.27 eV, where its cross-section for each volume is 5.7 μm² per μm³ and ε is −5.6 + 19i for the polarisation that absorbs most. By 5 eV that cross-section has risen further, to 259. The sphere's plasmon needs ε₁ near −3.5 and a small ε₂.", "From 1.31 eV to 1.49 eV, ε₁ is negative for one polarisation and positive for another. But to count as hyperbolic it has to be larger in size than ε₂ in both, and no such range is 0.05 eV wide. Within that stretch it comes nearest at 1.37 eV, where ε is 4.4 + 30i along a, 4.5 + 37i along b and −11 + 35i along c."]}, "run_times": {"this_property": ["r²SCAN single point with independent-particle optics (11 atoms, 288 k-points, 144-point k-mesh for the optics, 127 bands, k·p interpolation between the k-points): 1.7 min on 4 vCPUs (AMD EPYC)."]}}